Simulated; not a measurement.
{"formula": "Ag3BiCd2O6", "space_group": "C2/m", "property": "point defect", "of": {"defect": "Ag on Cd's site"}, "method": {"name": "HSE06 supercell at one k-point, with the atoms held where r²SCAN left them after a search in PBEsol, and corrected for its size", "program": "VASP 6.6.1, with our DFT code for the band gap and the permittivities, and pydefect 0.10.1 for the correction", "known_error": "This sort of defect wasn't checked systematically, but donors' levels deeper than 0.1 eV were 0.3 eV from measured ones on average, and anion vacancies' 0.5 eV; those tests had no host whose gap r²SCAN closes."}, "notes": ["Charges from +1 to −3 were calculated, in a supercell of 48 atoms whose images lie 9.5 Å apart. There, at one mean-value k-point, away from Γ, VASP relaxed 16 defect structures with PBEsol, and then, with r²SCAN, the best at each charge that the defect held. A relaxation stops, often at its first step in the second functional, once it is predicted to gain under 4 meV more in the first or 8 meV in the second, and that gain is counted. One that runs out of steps may have up to 50 meV left. The size correction (after Kumagai and Oba) uses a static permittivity of 7.0 to 9.0 by axis, from our DFT code's perturbation theory with r²SCAN. That functional gives this crystal next to no gap, so the permittivity is a rough one, from a coarse k-mesh that avoids the points of high symmetry, and with the response to a field in HSE06.", "Only the nearest neighbours are listed, so longer bonds may be left out.", "The values leave out spin–orbit coupling.", "The remaining notes are on the crystal's structure and ground state.", "r²SCAN puts Cu's and Ag's filled d levels too high, so such a compound's gap is typically 0.8 to 1.5 eV too narrow, and can close."], "caution": "Some of these results are doubtful; see the notes after them.", "values": {"host_band_gap_eV": 0.75, "stable_charges": [1, 0], "transition_levels": [{"charges": "+1/0", "above_valence_band_eV": 0.17, "below_conduction_band_eV": 0.59}]}, "structure": {"cell": {"a": 5.834, "b": 10.142, "c": 6.689, "beta": 107.87}, "sites": [["Ag", "2a", 0, 0, 0], ["Ag", "4g", 0, 0.3494, 0], ["Bi", "2d", 0, 0.5, 0.5], ["Cd", "4h", 0, 0.1669, 0.5], ["O", "4i", 0.1289, 0, 0.3252], ["O", "8j", 0.0926, 0.3454, 0.325]], "relaxed_in": "r²SCAN", "starting_structure": "a guess, made by putting other elements into another crystal's structure, and relaxing or resizing it with learned potentials"}, "ground_state": {"method": "r²SCAN", "program": "our DFT code", "energy_above_hull_meV_per_atom": 0, "magnetic_order": "none"}, "notes_on_the_results": {"notes": ["VASP then ran HSE06 on two of the defect's structures and on the perfect cell, with the atoms held. Those are the states that were stable in r²SCAN or might become so, and the hybrid hasn't tested any other charge. The valence-band top is the perfect cell's highest level, moved by r²SCAN's step from its k-point to the true top, and the gap of 0.8 eV is HSE06's by our DFT code.", "As the Fermi level rises through the gap, the defect's charge goes from +1 to 0. (+1/0) lies 0.17 eV above the valence-band top and 0.59 eV below the conduction-band bottom. No negative state was found to be stable in the gap.", "Counting from the valence-band top, the study from r²SCAN's energies, in the same gap, has (+1/0) at 0.59 eV.", "At a charge of 0, with one unpaired electron and 48% of the atoms' spin on one Ag, it has 6 O at 2.18 to 2.39 Å, where Cd had 6 O at 2.31 Å. At a charge of +1, it has 6 O at 2.08 to 2.50 Å, where Cd had 6 O at 2.31 Å.", "At a charge of +1 at least one starting structure didn't settle, or rearranged the whole cell, and is left out. Where Ag has a partly filled d or f shell, its levels are less sure, since its structures and spins are r²SCAN's, and a hybrid too can misplace such a shell. Not every starting structure settled in the search for a distortion that traps an electron at a charge of +1, so a lower state at a charge of 0 may have been missed.", "In r²SCAN the crystal's bands meet or nearly do, so its step to the valence-band top is rough."]}, "run_times": {"this_property": ["Our DFT code, r²SCAN single point (12 atoms, 48 k-points): 8 s on 4 vCPUs (AMD EPYC).", "Our DFT code, HSE06 single point with band energies, 2 runs (12 atoms, 100 k-points, bands at 5 k-points): 2.2 to 2.4 min each on 16 vCPUs (AMD EPYC).", "Our DFT code, HSE06 single point (12 atoms, 100 k-points): 90 s on 16 vCPUs (AMD EPYC).", "Our DFT code, r²SCAN single point with band energies (12 atoms, 100 k-points, bands at 4 k-points): 13 s on 4 vCPUs (AMD EPYC).", "Our DFT code, r²SCAN DFPT permittivity and Born charges with their ground state (12 atoms, 45 k-points): 2.7 min on 16 vCPUs (AMD EPYC).", "Our DFT code, HSE06 DFPT permittivity and Born charges with their ground state (12 atoms, 45 k-points): 27 min on 16 vCPUs (AMD EPYC).", "Our DFT code, r²SCAN DFPT Γ-point phonons with their ground state (12 atoms, 45 k-points): 15 min on 16 vCPUs (AMD EPYC).", "pydefect, finite-size charge corrections, 17 runs: 2 to 3 s each on 4 vCPUs (AMD EPYC), summing to 45 s.", "Its runs, timed or not, include those on the perfect crystal, and the semilocal search for the defect's structures."]}}